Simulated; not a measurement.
{"formula": "Sc2Zn3Sn", "space_group": "Fmmm", "property": "electric field gradients and quadrupole couplings", "method": {"name": "r²SCAN", "program": "dft", "known_error": "In our tests on 74 crystals, none a known magnet or with a U, 83 quadrupole couplings lay typically 10% from the measured ones, but small ones can be far off, and in four salts with nearly degenerate d orbitals Fe's Mössbauer splittings were mostly 1.6 to 3 times too large."}, "notes": ["The gradients are for atoms at rest. Vzz is the tensor's principal value of largest size. A coupling is the size of eQVzz/h, for the isotope's tabulated quadrupole moment Q (Stone, IAEA, INDC(NDS)-0833, 2021). A site's number counts its element's sites in the structure's order.", "Spin–orbit coupling is left out, which can move the gradients at and beside Sn. In our tests it moved some heavy elements' by next to nothing, and Bi's in Bi₂Se₃ by over half.", "The gradients are those of the magnetic state, whose order, uneven filling of the orbitals or slight distortion can give a site a gradient or an asymmetry that the structure's symmetry forbids. Where it makes a site's atoms differ, the largest is given. An NQR line leaves out the hyperfine field of that order, which would split it."], "caution": "Some of these results are doubtful; see the notes after them.", "structure": {"cell": {"a": 6.562, "b": 8.847, "c": 15.315}, "sites": [["Sc", "8f", 0.25, 0.25, 0.25], ["Sc", "8g", 0.2439, 0, 0], ["Zn", "8i", 0, 0, 0.1606], ["Zn", "16m", 0, 0.2419, 0.0796], ["Sn", "8i", 0, 0, 0.3345]], "relaxed_in": "r²SCAN", "starting_structure": "a calculated one from the Alexandria database"}, "values": {"sites": {"Sc1": {"Vzz_1e21_V_per_m2": -2.5, "asymmetry": 0.02, "Vzz_axis": "along a (towards a neighbouring Sc)", "isotope": "45Sc", "quadrupole_coupling_size_MHz": 13.3, "highest_NQR_line_MHz": 2.84}, "Sc2": {"Vzz_1e21_V_per_m2": -2.72, "asymmetry": 0.24, "Vzz_axis": "along a (towards a neighbouring Sc)", "isotope": "45Sc", "quadrupole_coupling_size_MHz": 14.5, "highest_NQR_line_MHz": 3.08}, "Zn1": {"Vzz_1e21_V_per_m2": 6.05, "asymmetry": 0.61, "isotope": "67Zn", "quadrupole_coupling_size_MHz": 17.8, "highest_NQR_line_MHz": 5.04}, "Zn2": {"Vzz_1e21_V_per_m2": 5.14, "asymmetry": 0.69, "isotope": "67Zn", "quadrupole_coupling_size_MHz": 15.2, "highest_NQR_line_MHz": 4.23}, "Sn": {"Vzz_1e21_V_per_m2": 5.1, "asymmetry": 0.0}}}, "ground_state": {"method": "r²SCAN", "program": "dft", "energy_above_hull_meV_per_atom": 12, "magnetic_order": "ferromagnetic"}, "notes_on_the_results": {"notes": ["At Zn1, Zn2 and Sn, a coarser mesh of k-points may change the gradient by up to a quarter, or by 0.04 × 10²¹ V/m² where it is small.", "The remaining notes are on the crystal's structure and ground state.", "DFT often gives a metal weak moments that the real one lacks, so this one's may not be real."]}, "run_times": {"this_property": ["r²SCAN single point with electric field gradients, 2 runs (12 atoms, spin-polarised): 47 s (384 k-points) and 55 s (1,024 k-points) on 16 vCPUs (AMD EPYC)."]}}